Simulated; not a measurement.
{"formula": "Ca(BH4)2", "space_group": "Fddd", "property": "surface energy and band edges", "of": {"face": "(0 1 1)", "termination": "B, with 3 H at 0.40 Å beneath it as cut"}, "method": {"name": "r²SCAN on a slab, with HSE06 for the band edges that are marked so", "program": "dft", "known_error": "In our tests on ten faces, ionisation energies were on average 0.4 eV off in HSE06 and 0.8 in r²SCAN, and up to 1.1 and 1.7 too low (MgO), and seven faces' affinities 0.3 and 0.4 eV off on average, and up to 0.9 and 1.2; the surface energy is untested."}, "notes": ["The cut breaks 7.0 B–H (1.21 Å) and 7.0 Ca–H (2.54 Å) bonds per nm², for the two new faces together.", "The slab is bare and stoichiometric. A learned potential (PET-OMat) chose its cut and starting positions, from which r²SCAN relaxed it, with its middle held. A reconstruction may have been missed.", "The remaining notes are on the crystal's structure and ground state.", "The gap in r²SCAN is typically 20 to 30% too narrow, by our tests."], "caution": "Some of these results are doubtful; see the notes after them.", "structure": {"origin_choice": 2, "cell": {"a": 7.356, "b": 8.741, "c": 12.969}, "sites": [["Ca", "8a", 0.125, 0.125, 0.125], ["B", "16g", 0.125, 0.125, 0.3487], ["H", "32h", 0.0118, 0.3779, 0.5449], ["H", "32h", 0.1109, 0.0125, 0.4031]], "relaxed_in": "r²SCAN", "starting_structure": "a calculated one from the Materials Project", "slab": {"atoms": 110, "thickness_A": 18.1, "surface_cell": {"a": 7.36, "b": 7.82, "gamma": 90.0}}}, "values": {"surface_energy_J_per_m2": 0.2, "ionisation_energy_eV": 8.37, "electron_affinity_eV": 2.99, "ionisation_energy_hse06_eV": 8.92, "electron_affinity_hse06_eV": 2.63, "gap_at_face_eV": 5.38, "tensile_surface_stress_averaged_over_directions_N_per_m": 0.0, "outer_atoms_move_out_from_slab_middle_A": {"B": -0.15}}, "ground_state": {"method": "r²SCAN", "program": "dft", "energy_above_hull_meV_per_atom": 0, "magnetic_order": "none"}, "notes_on_the_results": {"notes": ["Relaxing forms new B–H bonds of 1.24 Å in place of severed ones.", "It moves H atoms by up to 2.6 Å, so the values are of a face that has rearranged, and may no longer end as it was cut.", "The surface stress isn't converged with thickness: a thinner slab gives 0.2 N/m.", "Another cut of this face gives 0.2 J/m²."]}, "run_times": {"this_property": ["The learned potential PET-OMat, first guess at the structure, which DFT may not use (22 atoms): 9 s on 4 vCPUs (AMD EPYC).", "The learned potential PET-OMat, screening and relaxations of candidate slabs, 3 runs (at most 128 atoms): from 2.5 min (1 face) to 13 min (12 faces) on 16 vCPUs (AMD EPYC), summing to 22 min.", "r²SCAN relaxation in a fixed cell, 8 runs (9 k-points, cell with vacuum): from 9 s (44 atoms, 4 steps) to 31 s (110 atoms, 6 steps) on 16 vCPUs (AMD EPYC), summing to 2.5 min.", "r²SCAN single point, 10 runs (cell with vacuum): from 5 s (44 atoms, 6 k-points) to 20 s (110 atoms, 9 k-points) on 16 vCPUs (AMD EPYC), summing to 1.8 min.", "r²SCAN single point, 5 runs: from 8 s (22 atoms, 4×4×4 k-mesh) to 22 s (66 atoms, 4 k-points, cell with vacuum) on 4 vCPUs (AMD EPYC), summing to 63 s.", "r²SCAN single point with band energies, 4 runs (cell with vacuum): from 32 s (66 atoms, 16 k-points, bands at 38 k-points) to 34 s (110 atoms, 9 k-points, bands at 16 k-points) on 16 vCPUs (AMD EPYC), summing to 2.2 min.", "r²SCAN single point with band energies, 2 runs (22 atoms, bands at 1 k-point): 6 s (32 k-points) and 6 s (45 k-points) on 4 vCPUs (AMD EPYC).", "HSE06 single point, 5 runs: from 7 s (22 atoms, 32 k-points) to 33 s (66 atoms, 4 k-points, cell with vacuum) on 16 vCPUs (AMD EPYC), summing to 2.0 min.", "Together these used 8.2 vCPU-hours.", "These runs were for 4 cuts of its faces together."]}}